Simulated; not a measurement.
{"property": "core-level binding energies and their shifts (XPS)", "surface": "bare amorphous InGaZnO₄", "species": "SiHMe3 (trimethylsilane), adsorbed whole. 1 of its H is bonded to 1 Zn of the surface.", "structure_from": "r²SCAN+rVV10 in our DFT code relaxed it, after a search with a learned potential. It's the lowest structure found in which the adsorbate stays whole, but the search also met a lower product of a reaction. In that functional it lies at -1.10 eV from the clean slab and the free adsorbate.", "series": ["Core levels after adsorption of trimethylsilyl compounds, Me3SiX, on bare amorphous InGaZnO₄, changing the group X", "Core levels after adsorption of the methylsilanes on bare amorphous InGaZnO₄, changing the number of methyl groups"], "slab": "The slab was cut from a glass that the learned potential PET-MAD-S 1.6 quenched from the melt, and that r²SCAN+rVV10 relaxed to zero stress. Its lower part is held, and carries three split water molecules. That potential placed the water, and annealed the slab, and r²SCAN+rVV10 then chose among several forms. Here its cell has 51 O, 12 Zn, 12 In, 12 Ga, 16 H, Si and 3 C in all, on 1.16 nm², which makes 0.86 of the added species per nm². This is one patch of 1.2 nm² of one glass, whose sites differ from each other and from other patches'.", "definition": "A binding energy is the energy that takes one electron out of that atom's core shell, with the other electrons relaxed and the nuclei held, as in the main line of an X-ray photoelectron spectrum (XPS). It counts from the clean face's vacuum level, with the substrate's own lines held where they are on the clean face, as spectra are aligned in practice. A measured spectrum counts from the sample's Fermi level, and so lies several eV lower, so it's the distances between the lines here, the substrate's included, that compare with one. A shift is this line less the other, so that a positive one is a higher binding energy. Its initial-state part is the change in the depth of the shell's Kohn–Sham level without a hole, and its final-state part is the rest, which is negative where the hole is better screened. Satellites, multiplets and vibrations are left out.", "method": "Plane-wave PAW DFT in VASP 6.6.1, in r²SCAN, HSE06 and PBEsol, all on that one structure, with a cutoff of 450 eV, real-space projectors, Gaussian smearing of 0.05 eV, the Γ point, and the Coulomb kernel cut off across the vacuum. The PAW files are O, Zn, In_d, Ga_d, H, Si_GW and C. Each energy is the difference of two self-consistent total energies, with and without the hole (ΔSCF). The hole is spherical and has no spin, and the rest of the core is frozen. The runs have no spin. The electron leaves the slab. Our own classical correction turns the thin slab, with a hole in every cell, into a thick solid with one hole. It treats the hole as a charge in a layered dielectric (after Komsa and Pasquarello, Phys. Rev. Lett. 110, 095505, 2013), whose permittivity is the slab's own answer to a field in r²SCAN. With a hole the bands' fillings are held, with few or no empty bands, so VASP's warnings of too few bands and of their order are expected. The energy is minimised until a step gains under 3 meV, or for at most 16 steps (twice, if those still gain over 30), in PBEsol from the ground state's orbitals, and then in each other functional from the last one's. That aims at the state which grows out of the ground state, though where the hole pulls an empty level down, electrons can drift into it. Charges are Bader's, from critic2, and count the hole's own. They're only a rough guide to a shift, since a hole makes its atom's basin swell, and the border between two atoms of one element moves easily. So a species' gain of Bader electrons overstates what the hole draws from the slab, most of all where its atom is bonded to the surface. A bond here is a distance within about 0.4 Å of the sum of two covalent radii.", "scale": "The calculation gives only differences, so each functional is made to match one measured line of each element, which no shift depends on: Si 2p3/2 at 107.1 eV in SiH4 gas (our estimate from the 107.3 eV that Ozaki et al., 2016 give for Si 2p, which we take for the doublet's centre); C 1s at 290.84 eV in CH4 gas (as given by Wang and Chong, 2025); Zn 2p3/2 at 1021.8 eV from the Fermi level in zinc (as given by the X-Ray Data Booklet), with HSE06 made to match r²SCAN on ZnMe2 gas instead; Ga 2p3/2 at 1116.4 eV from the Fermi level in gallium (as given by the X-Ray Data Booklet), with HSE06 made to match r²SCAN on GaMe3 gas instead; In 3d5/2 at 443.9 eV from the Fermi level in indium (as given by the X-Ray Data Booklet), with HSE06 made to match r²SCAN on InMe3 gas instead; O 1s at 539.9 eV in H2O gas (as given by Ozaki et al., 2016). ", "known_errors": "Our lab check was on OH, water and small molecules on oxides, half of them on TiO₂. r²SCAN missed 14 measured shifts between two lines of one element in one sample by 0.30 eV on average, or 11% of their mean size (HSE06 by 0.31 eV and PBEsol by 0.29 eV), and by 1.1 at most, and had the right sign in 14 of the 14 of 0.2 eV or more. It missed 4 distances between lines of unlike elements by 0.34 eV on average, or 0.16% (HSE06 by 0.26 eV and PBEsol by 0.53 eV), and by 0.5 at most. That met our own marks. It had no case like this one, with such a species on this sort of substrate, so these values' errors may be larger. The scale of Zn, Ga and In is set in a metallic crystal, and carries over to other materials less well. On such scales r²SCAN's binding energies of gases were off from measurements by -0.1 to +0.1 eV for Sn, -1.2 to -0.3 eV for Ti, -1.1 to -0.3 eV for Cr, +0.3 to +0.4 eV for Fe and +0.2 to +0.9 eV for Co (at most 0.3%), and no other element was tested. A distance between such a line and another element's has that error too, and shifts between like compounds should be surer. On the molecules by which we chose the PAW files, r²SCAN's shifts differed on average from those of all-electron PySCF, whose whole core relaxes, by 0.18 eV for Si (7%; 6 molecules; 0.11 eV in the final-state part alone), 0.05 eV for C (1%; 10 molecules; 0.03 eV in the final-state part alone), 0.14 eV for Zn (6%; 3 molecules; 0.29 eV in the final-state part alone), 0.04 eV for Ga (2%; 4 molecules; 0.29 eV in the final-state part alone), 0.04 eV for In (2%; 3 molecules; 0.08 eV in the final-state part alone) and 0.03 eV for O (2%; 8 molecules; 0.05 eV in the final-state part alone). In tests on a few insulators and semiconductors, a line moved by 0.03 eV on average and 0.16 at most with the holes twice as far apart, at the same coverage (21 holes, in PBEsol); by 0.03 eV on average and 0.10 at most with a thicker slab (9 holes, in PBEsol); by 0.01 eV on average and 0.08 at most with a finer k-mesh (15 holes, in PBEsol); by 0.03 eV on average and 0.13 at most with a cutoff of 600 eV and exact projectors (9 holes, in r²SCAN). Between our thin slabs of one compound, the distance of the substrate's own lines from each other varies by up to about 0.4 eV (0.7 in SrTiO₃). No shift of a surface species from a free molecule was checked against measurements, and such a one also has the error of the face's vacuum level. The lines are for this coverage, and include the field of the species in the other cells. In three PBEsol tests outside metals, a quarter of the coverage moved a line by 0.14 to 0.37 eV, or 14 to 27% of the species' change to the vacuum level. A line also depends on its structure: bonds 0.02 Å shorter moved one molecule's Hf 4f by 0.22 eV.", "substrate": {"about": "Its own lines are of a hole on one atom near the clean slab's middle, which is only 5 Å under its outermost atoms, moved by their initial-state shifts to the mean of that element's atoms there.", "binding_energy_eV": {"In 3d5/2": {"r²SCAN": 450.38, "HSE06": 450.5, "PBEsol": 450.19}, "Ga 2p3/2": {"r²SCAN": 1123.01, "HSE06": 1123.15, "PBEsol": 1122.76}, "Zn 2p3/2": {"r²SCAN": 1027.16, "HSE06": 1027.3, "PBEsol": 1027.0}, "O 1s": {"r²SCAN": 536.04, "HSE06": 536.05, "PBEsol": 536.09}}, "standard_deviation_of_those_atoms'_levels_in_r²SCAN_eV": {"In": 0.25, "Ga": 0.2, "Zn": 0.23, "O": 0.27}, "electronic_permittivity_in_the_slab's_middle_in_r²SCAN": 4.2, "change_of_the_vacuum_level_from_the_clean_face's_in_r²SCAN_eV": -0.9}, "lines": [{"line": "Si 2p3/2", "atom": "Si1", "which_is": "Si in SiHMe3, bonded to H and 3 C", "atoms_like_it_with_itself": 1, "bond_lengths_ang": {"H": [1.56], "C": [1.85, 1.86, 1.86]}, "height_over_the_clean_face's_outermost_heavy_atom_ang": 1.3, "binding_energy_eV": {"r²SCAN": 106.62, "HSE06": 106.73, "PBEsol": 106.52}, "shifts": [{"from": "free SiHMe3's Si bonded to H and 3 C", "eV": {"r²SCAN": 0.66, "HSE06": 0.75, "PBEsol": 0.53}, "initial-state_part_in_r²SCAN_eV": 1.89, "final-state_part_in_r²SCAN_eV": -1.23}], "in_r²SCAN": {"bader_charge_without_and_with_the_hole_e": [2.73, 1.76], "species'_gain_of_bader_electrons_with_the_hole": 0.16, "correction_for_the_hole's_images_already_included_eV": 3.05}}, {"line": "C 1s", "atom": "C2", "which_is": "C in SiHMe3, bonded to 3 H and Si", "atoms_like_it_with_itself": 3, "bond_lengths_ang": {"H": [1.09, 1.09, 1.09], "Si": [1.86]}, "height_over_the_clean_face's_outermost_heavy_atom_ang": 1.8, "binding_energy_eV": {"r²SCAN": 290.07, "HSE06": 290.15, "PBEsol": 290.03}, "shifts": [{"from": "free SiHMe3's C bonded to 3 H and Si", "eV": {"r²SCAN": 0.15, "HSE06": 0.21, "PBEsol": 0.05}, "initial-state_part_in_r²SCAN_eV": 1.21, "final-state_part_in_r²SCAN_eV": -1.06}], "in_r²SCAN": {"bader_charge_without_and_with_the_hole_e": [-0.78, -1.43], "species'_gain_of_bader_electrons_with_the_hole": 0.11, "range_of_the_like_atoms'_initial-state_shifts_from_this_one_eV": [-0.03, 0.03], "correction_for_the_hole's_images_already_included_eV": 3.15}}, {"line": "Zn 2p3/2", "atom": "Zn3", "which_is": "surface Zn bonded to H and 3 O", "atoms_like_it_with_itself": 1, "bond_lengths_ang": {"H": [1.74], "O": [1.89, 1.94, 2.01]}, "height_over_the_clean_face's_outermost_heavy_atom_ang": -1.7, "binding_energy_eV": {"r²SCAN": 1027.66, "HSE06": 1027.81, "PBEsol": 1027.51}, "shifts": [{"from": "the substrate's own line", "eV": {"r²SCAN": 0.51, "HSE06": 0.51, "PBEsol": 0.51}, "initial-state_part_in_r²SCAN_eV": 0.62, "final-state_part_in_r²SCAN_eV": -0.11}], "in_r²SCAN": {"bader_charge_without_and_with_the_hole_e": [1.24, 1.81], "correction_for_the_hole's_images_already_included_eV": 2.69}}], "agreement_of_the_functionals": {"shifts_whose_sign_they_agree_on": 2, "shifts_whose_sign_they_disagree_on": 0, "other_shifts_within_0.1_eV_of_zero_in_one_or_more": 1, "their_mean_span": "0.13 eV, or 30% of the shifts' mean size"}, "clean_face's_top_atoms'_binding_energies_in_r²SCAN_eV": ["Zn bonded to 3 O, 3.0 Å deep: 1027.48", "Zn bonded to 3 O, 1.9 Å deep: 1028.13"], "structure": {"about": "In Å, with z along the outward normal. The atoms with lines are numbered, and the rest of the species and the slab's nearest atoms follow.", "cell_ang": [[10.829, 0.0, 0.0], [0.318, 10.751, 0.0], [0.0, 0.0, 25.0]], "atoms": ["Si1 0.00 0.00 0.00", "C2 1.63 0.71 0.54", "Zn3 -0.05 -0.19 -2.98", "H 0.33 -0.69 -1.36", "H 2.44 -0.02 0.49", "H 1.56 1.05 1.58", "H 1.87 1.59 -0.07", "C -0.62 -1.43 1.00", "H 0.18 -2.16 1.17", "H -1.43 -1.95 0.48", "H -0.97 -1.09 1.98", "C -1.27 1.32 -0.31", "H -2.08 1.00 -0.96", "H -1.71 1.64 0.64", "H -0.78 2.20 -0.75", "O 0.27 1.65 -3.28", "O -1.92 -0.42 -3.42", "O 1.27 -1.47 -3.80", "O 2.21 3.54 -1.29", "O -2.00 -3.17 -1.64", "Ga -0.83 3.09 -3.62", "Ga -2.37 -2.16 -3.13", "Ga 0.78 -1.79 -5.57", "In 3.68 2.78 -2.44", "O -2.57 2.59 -3.70", "In 1.54 1.72 -5.01", "O -0.26 4.64 -2.79", "O 0.88 -0.01 -6.12", "Zn 2.21 -3.00 -2.85", "O -1.07 -3.25 -4.09", "Zn 3.28 -0.65 -3.64", "In -2.69 0.87 -4.96", "O 3.08 1.19 -3.61"]}, "run_times": ["the ground state of a slab in VASP, in PBEsol and then r²SCAN and then HSE06, with its answer to a field (107 atoms): 1,197 s on 16 vCPUs (Intel Xeon).", "a core hole of a slab in VASP, in PBEsol and then r²SCAN and then HSE06, 3 runs (107 atoms): 822 to 1,129 s each on 16 vCPUs (AMD EPYC)."]}